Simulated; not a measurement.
{"material": "amorphous Si₉₁Al₉ oxide", "family": "silicate glasses and oxynitrides", "design": {"base": "Si", "second": "Al", "second_percent": 9, "third": null, "third_percent": 0, "fourth": null, "fourth_percent": 0, "nitrogen": 0}, "nominal_atomic_percent": {"Al": 3.05, "O": 66.16, "Si": 30.8}, "method": "One cell of this glass, which learned potentials quenched from the melt and DFT then relaxed. One cell's values scatter about the glass's. Springs kept the hot anions from pairing. So fast a quench leaves more disorder than a real glass has, and the composition may really crystallise or unmix. VASP then calculated the cells in r²SCAN+rVV10 at one k-point, without spin. A cell counts as relaxed if no force is over 0.15 eV/Å. A learned potential proposes how the ions follow a strain or a field, and directions in which it slides are pinned. That can leave one cell's modulus a fifth too high. The moduli are Voigt's averages, an upper bound. Neighbours are counted within 1.32 times the cation's usual distance to its three nearest anions, and their means are over the cations. The mean bond length averages each kind of bond's median. The formation energy is from the elements' crystals and molecules, whose runs had their own cutoff and k-meshes, with no correction. The electrons' responses are plain r²SCAN's. The spectrum is of independent electrons on a finer mesh, with the empty bands raised by HSE06's shift. Tauc's line is fitted where α is 30,000 to 200,000 per cm, and no gap is given where it ends well below the cells' lowest transitions. The index is at 633 nm, from ε∞ in a finite field, with that spectrum's dispersion.", "check_against_measurements": {"summary": "Against measurements on dense films and bulk glasses of oxides and oxynitrides, this method's mean error, and its root-mean-square error in a change, were: density 1% low and 5% (45 cases); Young's modulus 18% low and 21% (29 cases); index 1% high and 3% (34 cases); dielectric constant κ 3% low and 37% (76 cases); Tauc gap 13% low and 23% (31 cases, and 1 with no value). Over amorphous materials of all sorts, they were 1% high and 2% for 50 bond lengths, and 1% high and 13% for 53 coordination numbers. No formation energy or thermal conductivity was compared.", "properties": {"density": {"bar": "met", "least_change_taken_as_resolved": "12%"}, "Young's modulus": {"bar": "missed, with an error in a change of 21% (23% among films), against a bar of 11% and 64% for predicting no change", "least_change_taken_as_resolved": "26%"}, "refractive index": {"bar": "missed, with an error in a change of 4.1% among films, against a bar of 3.5% and 19% for predicting no change", "least_change_taken_as_resolved": "7%"}, "dielectric constant κ": {"bar": "missed, with an error in a change of 37% (45% among films), against a bar of 15% and 90% for predicting no change", "least_change_taken_as_resolved": "45%"}, "Tauc gap": {"bar": "missed, with an error in a change of 23%, against a bar of 9% and 39% for predicting no change", "least_change_taken_as_resolved": "26%"}, "mean bond length": {"bar": "missed, with an error in a change of 2.7% among films, against a bar of 2% and 22% for predicting no change", "least_change_taken_as_resolved": "4%"}, "mean coordination number": {"bar": "missed, with an error in a change of 13% (15% among films), against a bar of 10% and 69% for predicting no change", "least_change_taken_as_resolved": "17%"}}}, "atoms_in_the_cell": {"Al": 2, "O": 65, "Si": 31}, "density_g_per_cm3": 2.274, "youngs_modulus_gpa": 77.411, "mean_coordination": 4.0, "mean_bond_length_angstrom": 1.625, "formation_energy_ev_per_atom": -2.978, "static_dielectric_constant": 3.939, "refractive_index": 1.477, "tauc_gap_ev": 7.65, "bulk_modulus_gpa": 43.506, "shear_modulus_gpa": 32.162, "electronic_dielectric_constant": 2.158, "hse06_gap_between_levels_at_gamma_ev": 6.47, "failures": [], "structure_from_the_learned_potential": {"cubic_cell_side_angstrom": 11.292, "positions_angstrom": {"Al": [[8.618, 8.491, 3.575], [8.145, 1.279, 7.0]], "O": [[10.709, 7.494, 0.727], [8.171, 1.494, 8.722], [0.796, 0.094, 0.247], [3.487, 10.657, 0.773], [10.079, 0.318, 4.431], [5.339, 9.098, 11.048], [6.008, 10.385, 1.884], [5.202, 10.989, 4.166], [9.898, 0.104, 1.882], [4.867, 7.286, 9.167], [1.043, 2.091, 4.394], [0.408, 3.849, 8.137], [5.748, 0.429, 11.031], [0.817, 7.987, 4.366], [2.485, 5.92, 9.19], [8.493, 7.777, 10.652], [0.164, 10.913, 8.968], [0.991, 1.532, 7.28], [9.221, 4.872, 6.932], [8.348, 7.086, 7.904], [10.645, 7.065, 6.41], [10.556, 4.124, 4.851], [2.888, 4.81, 4.934], [2.791, 8.125, 7.821], [7.809, 3.934, 5.044], [10.096, 2.433, 2.973], [3.959, 5.89, 7.083], [2.855, 3.447, 7.076], [10.046, 9.916, 11.089], [1.736, 0.368, 2.527], [9.529, 3.621, 9.757], [5.866, 2.937, 3.786], [0.067, 10.502, 6.406], [1.471, 8.661, 1.833], [8.684, 10.938, 6.612], [1.943, 6.648, 0.326], [3.047, 4.297, 11.137], [8.683, 8.774, 1.867], [3.229, 9.057, 3.736], [0.532, 4.694, 10.599], [9.777, 1.296, 10.834], [2.51, 6.554, 3.037], [9.852, 8.895, 8.781], [5.352, 2.479, 1.381], [7.406, 2.529, 10.98], [9.791, 9.141, 4.928], [7.003, 8.985, 8.978], [4.596, 9.857, 8.668], [9.545, 7.023, 3.911], [1.12, 4.232, 3.002], [7.742, 0.645, 3.246], [7.25, 9.407, 4.018], [5.247, 3.991, 6.018], [10.469, 6.0, 8.866], [2.387, 10.707, 7.685], [2.758, 1.814, 0.51], [4.183, 9.556, 6.107], [2.716, 0.073, 4.914], [0.915, 8.733, 10.357], [6.704, 1.796, 6.151], [3.518, 1.998, 3.35], [4.787, 2.642, 10.175], [3.855, 4.373, 2.562], [2.255, 2.437, 9.375], [9.418, 2.3, 6.371]], "Si": [[10.826, 4.485, 9.342], [9.392, 8.394, 0.537], [8.391, 8.192, 9.067], [9.691, 6.277, 7.469], [3.542, 6.785, 8.336], [0.902, 11.261, 7.544], [5.886, 2.035, 11.213], [0.048, 3.226, 3.77], [3.232, 2.786, 10.599], [8.696, 2.236, 10.008], [5.113, 10.484, 0.563], [6.417, 3.115, 5.294], [1.994, 5.385, 10.63], [10.998, 9.57, 9.676], [4.658, 2.967, 2.752], [1.648, 2.844, 7.934], [2.23, 0.377, 0.998], [2.566, 4.969, 3.362], [9.917, 10.624, 5.682], [3.759, 4.515, 6.263], [5.473, 8.775, 9.475], [2.241, 1.174, 3.837], [0.972, 7.898, 0.494], [2.029, 8.072, 3.269], [10.485, 0.19, 0.419], [9.251, 3.757, 5.771], [3.868, 10.232, 4.686], [3.48, 9.564, 7.548], [6.596, 10.711, 3.358], [9.365, 0.96, 3.157], [10.627, 7.666, 4.916]]}}, "structure_relaxed_by_dft": {"cubic_cell_side_angstrom": 11.278, "positions_angstrom": {"Al": [[8.61, 8.472, 3.575], [8.132, 1.269, 6.995]], "O": [[10.697, 7.479, 0.718], [8.16, 1.485, 8.713], [0.797, 0.076, 0.247], [3.487, 10.634, 0.776], [10.075, 0.317, 4.426], [5.34, 9.072, 11.045], [5.999, 10.376, 1.897], [5.202, 10.987, 4.178], [9.886, 0.1, 1.882], [4.852, 7.281, 9.143], [1.048, 2.105, 4.392], [0.405, 3.861, 8.125], [5.75, 0.412, 11.011], [0.823, 7.984, 4.364], [2.476, 5.908, 9.179], [8.478, 7.775, 10.629], [0.163, 10.909, 8.958], [0.975, 1.538, 7.261], [9.215, 4.866, 6.931], [8.337, 7.081, 7.889], [10.644, 7.062, 6.415], [10.548, 4.126, 4.846], [2.869, 4.795, 4.92], [2.77, 8.123, 7.814], [7.801, 3.933, 5.039], [10.092, 2.435, 2.964], [3.938, 5.886, 7.06], [2.848, 3.436, 7.061], [10.037, 9.897, 11.078], [1.73, 0.366, 2.528], [9.518, 3.613, 9.748], [5.871, 2.929, 3.768], [0.073, 10.479, 6.398], [1.464, 8.663, 1.83], [8.676, 10.919, 6.608], [1.947, 6.639, 0.331], [3.055, 4.289, 11.129], [8.679, 8.763, 1.87], [3.23, 9.064, 3.724], [0.535, 4.676, 10.602], [9.765, 1.284, 10.816], [2.516, 6.557, 3.033], [9.835, 8.898, 8.762], [5.338, 2.456, 1.37], [7.397, 2.525, 10.968], [9.785, 9.127, 4.921], [6.986, 8.985, 8.956], [4.578, 9.856, 8.677], [9.534, 7.004, 3.917], [1.119, 4.239, 2.977], [7.736, 0.653, 3.251], [7.252, 9.399, 4.026], [5.231, 3.978, 5.996], [10.456, 6.0, 8.872], [2.383, 10.707, 7.674], [2.748, 1.809, 0.512], [4.177, 9.539, 6.107], [2.713, 0.082, 4.922], [0.92, 8.724, 10.34], [6.698, 1.787, 6.135], [3.52, 1.988, 3.343], [4.777, 2.621, 10.148], [3.857, 4.368, 2.554], [2.24, 2.436, 9.363], [9.404, 2.293, 6.362]], "Si": [[10.813, 4.482, 9.342], [9.377, 8.378, 0.535], [8.374, 8.193, 9.045], [9.685, 6.272, 7.469], [3.524, 6.778, 8.317], [0.898, 11.254, 7.533], [5.878, 2.019, 11.188], [0.053, 3.235, 3.757], [3.224, 2.776, 10.586], [8.686, 2.229, 9.999], [5.114, 10.46, 0.569], [6.408, 3.107, 5.28], [1.996, 5.374, 10.623], [10.987, 9.561, 9.659], [4.657, 2.958, 2.74], [1.637, 2.844, 7.921], [2.229, 0.365, 0.997], [2.566, 4.97, 3.346], [9.909, 10.607, 5.675], [3.744, 4.507, 6.246], [5.461, 8.765, 9.467], [2.237, 1.174, 3.836], [0.974, 7.89, 0.492], [2.031, 8.076, 3.264], [10.473, 0.181, 0.42], [9.244, 3.754, 5.768], [3.868, 10.228, 4.69], [3.471, 9.561, 7.547], [6.593, 10.703, 3.367], [9.358, 0.963, 3.155], [10.621, 7.655, 4.917]]}}, "run_times": ["melt and quench on the learned potential PET-MAD-S 1.6 (with VASP's single points, to correct its pressure), 6 runs (98 to 103 atoms): 4,566 to 10,377 s each on 4 vCPUs (AMD EPYC).", "r²SCAN+rVV10 relaxation in VASP, 6 runs (98 to 103 atoms): 283 to 410 s each on 16 vCPUs (AMD EPYC).", "r²SCAN response to a field in VASP, 4 runs (98 to 103 atoms): 972 to 3,811 s each on 16 vCPUs (AMD EPYC).", "r²SCAN response to a field in VASP (again, by damped steps, as the Born charges had missed their sum rule), 4 runs (98 to 103 atoms): 1,854 to 3,002 s each on 16 vCPUs (AMD EPYC).", "r²SCAN+rVV10 force constants in VASP, 4 runs (98 to 103 atoms): 431 to 641 s each on 16 vCPUs (AMD EPYC, Intel Xeon).", "r²SCAN+rVV10 elastic constants in VASP, 6 runs (98 to 103 atoms): 645 to 1,342 s each on 16 vCPUs (AMD EPYC).", "HSE06 levels in VASP, 4 runs (98 to 103 atoms): 143 to 332 s each on 16 vCPUs (AMD EPYC).", "r²SCAN optical spectrum in VASP, 4 runs (98 to 103 atoms): 437 to 675 s each on 16 vCPUs (AMD EPYC)."]}